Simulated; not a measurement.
{"formula": "Cu2HgSnS4", "space_group": "I-42m", "property": "doping limits", "method": {"name": "r²SCAN supercells of the charged native defects, at one k-point, corrected for their size, and set against HSE06's band edges", "program": "VASP 6.6.1, with our DFT code for the band edges and the permittivity, and pydefect 0.10.1 for the correction", "known_error": "Where two crystals' limits differed by 0.75 eV or more, the one with the lower value had reached the higher measured carrier density in 26 of 26 p-type pairs, mostly against three oxides, and 36 of 47 n-type ones, and in wide gaps the limits can be too hopeful by 0.7 eV or more."}, "notes": ["A limit is the Fermi level at which the first of these native defects costs nothing, and says nothing of whether a dopant dissolves or is shallow.", "The remaining notes are on the crystal's structure and ground state.", "r²SCAN puts Cu's and Ag's filled d levels too high, so such a compound's gap is typically 0.6 to 1.1 eV too narrow, and can close."], "structure": {"cell": {"a": 5.587, "c": 10.934}, "sites": [["Cu", "4d", 0, 0.5, 0.25], ["Hg", "2a", 0, 0, 0], ["Sn", "2b", 0, 0, 0.5], ["S", "8i", 0.2399, 0.2399, 0.3588]], "relaxed_in": "r²SCAN", "starting_structure": "a calculated one from the Materials Project"}, "values": {"host_band_gap_eV": 0.69, "p_type_limit_above_valence_band_eV": 0.18, "n_type_limit_below_conduction_band_eV": -0.02, "growth_for_these_limits": "the only one that competing phases leave"}, "ground_state": {"method": "r²SCAN", "program": "our DFT code", "energy_above_hull_meV_per_atom": 6, "magnetic_order": "none"}, "notes_on_the_results": {"notes": ["The limits are from vacancies of Cu, Hg, Sn and S; interstitial Cu, Hg, Sn and S; the antisites S on Cu, S on Hg, S on Sn, Cu on S, Hg on S, Hg on Cu, Sn on Cu, Sn on Hg, Cu on Hg, Cu on Sn, Hg on Sn and Sn on S. Net charges are in brackets, with any spin. With its electrons paired, each is taken at its usual charges, or, if it has none, at growing charges of both signs, up to one that is too great for it, and beyond 4 only as far as its ions' full charges lead. Unpaired electrons are tried where one of those states has a level for them. A listed state needn't be the defect's stable one anywhere in the gap, and at a high charge may include carriers that the host traps beside it. The supercell has 48 atoms, and its images lie 10.4 Å apart. There, at one mean-value k-point, away from Γ, VASP relaxed 71 defect structures with PBEsol, and then, with r²SCAN, each defect's best at each charge that it held. A relaxation stops, often at its first step in the second functional, once it is predicted to gain under 4 meV more in the first or 8 meV in the second, and that gain is counted. One that runs out of steps may have up to 50 meV left. The size correction (after Kumagai and Oba) uses a static permittivity of 18.3 to 18.4 by axis, from our DFT code's perturbation theory with r²SCAN. That functional gives this crystal next to no gap, so the permittivity is a rough one, from a coarse k-mesh that avoids the points of high symmetry.", "Aligned by the mean electrostatic potential, HSE06's valence-band top lies 0.58 eV below r²SCAN's, and its conduction-band bottom 0.11 eV above r²SCAN's, whose gap is 0.00 eV with the supercell's settings. Since its bands meet or nearly do, r²SCAN's edges needn't be the same states as HSE06's, so whatever rests on them is rough. Spin–orbit coupling is left out, and may narrow that gap by up to a few tenths of an eV. The chemical potentials are bounded by the crystal's competing phases, calculated in our DFT code with r²SCAN at 0 K. Any lower form of its own formula is ignored. These energies put the crystal 6 meV per atom above its competing phases of other formulas, which is within the functional's error, so it is taken as level with them, which narrows the chemical potentials' range or fixes them.", "p-type limit: 0.18 eV, counted from the valence-band top into the gap. With the Fermi level there, Hg on Cu (+) costs nothing. By HSE06's edges that is too near the edge to tell whether p-type doping is hindered. This is with chemical potentials, counted from the elements at 0 K, of −0.35 eV for Cu, 0.00 eV for Hg, −0.51 eV for Sn and −0.48 eV for S, in equilibrium with elemental Hg, solid HgS from the Materials Project, solid SnS₂ from the Materials Project and solid Cu₃SnS₄ from Alexandria. The limit depends on how stable solid Cu₃SnS₄ really is, for which only a predicted structure was used.", "In that growth, with the Fermi level at the valence-band top, the formation energies, in the order in which the donors would pin it, are −0.18 eV for Hg on Cu (+), −0.01 eV for Sn on Hg (2+), 0.28 eV for Sn on Cu (3+), 0.62 eV for Sn on Cu (2+, spin 1/2), 0.43 eV for Sn on Hg (+, spin 1/2), 1.41 eV for Hg on S (2+), 1.46 eV for interstitial Hg (2+), 0.80 eV for interstitial Cu (+), 3.75 eV for interstitial Sn (4+), 0.98 eV for Sn on Cu (+), 2.17 eV for interstitial Sn (2+), 1.28 eV for Hg on S (+, spin 1/2), 2.10 eV for interstitial Hg (+, spin 1/2), 2.37 eV for S on Cu (+), 2.61 eV for Cu on S (+) and 2.90 eV for interstitial Sn (+, spin 1/2). Where a defect costs more at a greater charge, by these energies it never takes that charge with the Fermi level in the gap. Hg on Cu (+) has 4 S at 2.55 Å, where Cu had 4 S at 2.31 Å.", "n-type limit: −0.02 eV, counted from the conduction-band bottom into the gap, and so inside the band. Only with the Fermi level there would Cu on Hg (−) cost nothing. By HSE06's edges that is too near the edge to tell whether n-type doping is hindered. This is in the same growth.", "In that growth, with the Fermi level at the conduction-band bottom, the formation energies, in the order in which the acceptors would pin it, are 0.02 eV for Cu on Hg (−), 0.21 eV for the Cu vacancy (−), 0.74 eV for the Hg vacancy (2−), 0.92 eV for Hg on Sn (2−), 1.06 eV for Cu on Sn (2−, spin 1/2), 1.70 eV for Cu on Sn (3−), 1.44 eV for the S vacancy (2−), 3.46 eV for the Sn vacancy (4−), 2.79 eV for the Sn vacancy (3−, spin 1/2), 3.48 eV for Cu on S (3−), 4.67 eV for Hg on S (4−), 2.47 eV for Hg on S (2−), 1.35 eV for Hg on Sn (−, spin 1/2), 2.84 eV for Cu on S (2−, spin 1/2), 1.67 eV for the S vacancy (−, spin 1/2), 3.44 eV for Sn on S (2−), 3.55 eV for interstitial S (2−), 1.91 eV for Hg on S (−, spin 1/2), 2.25 eV for Cu on S (−), 2.45 eV for Sn on S (−, spin 1/2) and 3.08 eV for interstitial S (−, spin 1/2). Where a defect costs more at a greater charge, by these energies it never takes that charge with the Fermi level in the gap. Cu on Hg (−) has 4 S at 2.34 Å, where Hg had 4 S at 2.57 Å.", "The S vacancy (2+), the S vacancy (+), interstitial Sn (3+), S on Cu (3+), S on Cu (2+), S on Hg (4+), S on Hg (2+), S on Hg (3+), S on Hg (+), S on Sn (2+), S on Sn (+), Cu on S (3+), Cu on S (2+), Hg on S (4+), Hg on S (3+) and the Hg vacancy (−) are left out, since each doesn't hold that charge here, and takes electrons from the valence band or from distant atoms. Hg on S (3−) is left out, since it doesn't hold that charge here, and gives electrons to the conduction band or to distant atoms. Whether a defect holds a charge was tested only in PBEsol or r²SCAN, so a state that is left out might be held with the Fermi level between r²SCAN's band edge and HSE06's. Both limits lie beyond r²SCAN's own band edges, so such a state could pin the Fermi level sooner. A hole or an electron in a wide orbital that is made of a band's own states is taken to move with that band's edge from r²SCAN to HSE06. The formation energies above include that change, which is 1.16 eV for interstitial Sn (4+), 1.16 eV for Cu on S (+), 1.16 eV for Hg on S (2+), 0.58 eV for Hg on S (+, spin 1/2), 0.58 eV for the S vacancy (−, spin 1/2), 0.22 eV for Hg on S (4−) and 0.58 eV for Hg on Sn (−, spin 1/2)."]}, "run_times": {"this_property": ["Our DFT code, r²SCAN single point (8 atoms, 75 k-points): 6 s on 4 vCPUs (AMD EPYC).", "Our DFT code, HSE06 single point with band energies, 2 runs (8 atoms, 5×5×5 k-mesh): 45 s (bands at 1 k-point) and 64 s (bands at 3 k-points) on 16 vCPUs (AMD EPYC).", "Our DFT code, HSE06 single point (8 atoms, 5×5×5 k-mesh): 38 s on 16 vCPUs (AMD EPYC).", "Our DFT code, r²SCAN single point with band energies (8 atoms, 147 k-points, bands at 4 k-points): 13 s on 4 vCPUs (Intel Xeon).", "Our DFT code, r²SCAN DFPT permittivity and Born charges with their ground state (8 atoms, 75 k-points): 9.5 min on 4 vCPUs (AMD EPYC).", "Our DFT code, r²SCAN DFPT Γ-point phonons with their ground state (8 atoms, 75 k-points): 7.8 min on 16 vCPUs (AMD EPYC).", "pydefect, finite-size charge corrections, 110 runs: 2 to 3 s each on 4 vCPUs (AMD EPYC), summing to 4.0 min.", "Its runs, timed or not, include those on the perfect crystal, and any on an element, but not those behind its hull of competing phases."]}}